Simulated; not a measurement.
{"formula": "BaMo4O8(PO4)2", "space_group": "I-42m", "property": "point defect", "of": {"defect": "C on O's site", "site": ["O", "8i", 0.1291, 0.1291, 0.5865]}, "method": {"name": "r²SCAN supercell at one k-point, searched from several starting structures in PBEsol, corrected for its size, and set against HSE06's band edges", "program": "VASP 6.6.1, with our DFT code for the band edges and the permittivity, and pydefect 0.10.1 for the correction", "known_error": "Twenty-four acceptors' levels were 0.26 eV from measured ones on average, and mostly too deep; formation energies were 0.5 eV off for Schottky and Frenkel pairs, nearly all in halides, and a like calculation of neutral oxygen vacancies was 0.8 eV off."}, "notes": ["O₂ is taken as no richer than at 1000 K and 1 bar, and all else is at 0 K.", "The remaining notes are on the crystal's structure and ground state.", "The gap in r²SCAN is typically 20 to 30% too narrow, by our tests."], "caution": "Some of these results are doubtful; see the notes after them.", "structure": {"cell": {"a": 7.475, "c": 11.254}, "sites": [["Ba", "2a", 0, 0, 0], ["Mo", "8i", 0.1219, 0.1219, 0.3697], ["P", "4c", 0, 0.5, 0], ["O", "8i", 0.1291, 0.1291, 0.5865], ["O", "8i", 0.1411, 0.1411, 0.2211], ["O", "16j", 0.1144, 0.3744, 0.9222]], "relaxed_in": "r²SCAN", "starting_structure": "a measured one from the Crystallography Open Database"}, "values": {"host_band_gap_eV": 3.21, "stable_charges": [0, -1, -2], "further_charges_may_be_stable": true, "transition_levels": [{"charges": "0/-1", "above_valence_band_eV": 2.26, "below_conduction_band_eV": 0.96}, {"charges": "-1/-2", "above_valence_band_eV": 3.07, "below_conduction_band_eV": 0.14}], "formation_energy_with_fermi_level_at_valence_band_top_eV": {"0": 3.65, "-1": 5.9, "-2": 8.97}, "formation_energy_with_fermi_level_in_mid_gap_eV": 3.65, "growth_for_these_energies": {"favours_the_defect": "most", "chemical_potentials_from_elements_at_0_K_eV": {"C": 0.0, "O": -2.25}, "in_equilibrium_with": ["elemental C", "solid MoO₂ from the Materials Project", "solid BaMo(PO₄)₂ from the Materials Project"]}, "unpaired_electrons": {"0": 0, "-1": 1, "-2": 0}, "capture_of_a_carrier": {"charge_before": -1, "captures": "hole", "zero_phonon_line_eV": 2.26, "relaxation_energy_eV": 0.98, "mean_phonon_energy_meV": 66, "huang_rhys_factor": 14.8, "classical_barrier_to_nonradiative_capture_eV": 0.41, "emission_peak_if_radiative_eV": 1.27, "emission_width_at_300_K_eV": 0.65}}, "ground_state": {"method": "r²SCAN", "program": "our DFT code", "energy_above_hull_meV_per_atom": 0, "magnetic_order": "none"}, "notes_on_the_results": {"notes": ["Charges from 0 to −2 were calculated, in a supercell of 92 atoms whose images lie 10.6 Å apart. There, at one mean-value k-point, away from Γ, VASP relaxed eleven defect structures with PBEsol, and then, with r²SCAN, the best at each charge that the defect held. A relaxation stops, often at its first step in the second functional, once it is predicted to gain under 4 meV more in the first or 8 meV in the second, and that gain is counted. One that runs out of steps may have up to 50 meV left. The size correction (after Kumagai and Oba) uses a static permittivity of 7.6 to 9.0 by axis. Of three sites it is on the one that is lowest at a charge of −2, by 0.91 and 0.94 eV in PBEsol. Its other charges were started only there, and on another site its levels may differ.", "Aligned by the mean electrostatic potential, HSE06's valence-band top lies 0.63 eV below r²SCAN's, and its conduction-band bottom 0.26 eV above r²SCAN's, whose gap is 2.32 eV with the supercell's settings. Unless it is said below, a deep level stays put while those edges move, so its depth changes by that edge's shift.", "At a charge of −2, it has 3 Mo at 1.95 to 2.18 Å, where O had 2 Mo at 1.94 Å. At a charge of −1, with one unpaired electron and 82% of the atoms' spin on two Mo and one C, it has 2 Mo at 1.92 Å, where O had 2 Mo at 1.94 Å. At a charge of 0, it has 2 Mo at 1.87 Å, where O had 2 Mo at 1.94 Å, and lies 0.3 Å off the site.", "At a charge of −1 the defect can capture a hole from the valence-band top, which frees 2.26 eV. The atoms then move, by 2.2 amu^½ Å in mass-weighted distance, and give 0.98 eV to phonons, so the emission peaks at 1.27 eV. Of that relaxation, 0.28 eV is the correction for the cell's size, mostly for the ions' polarisation beyond it. The motion and its forces are only those within the cell. By the forces that set off that motion, the phonons' mean energy is 66 meV, and so the Huang–Rhys factor is 15. That makes the band 0.60 eV wide at half its height in the cold, and 0.65 eV at 300 K. The two states' parabolas cross 0.41 eV up, which is the classical barrier to capture without light. Any error in HSE06's gap passes into these energies. Stiff modes rule the phonons' mean energy, so the Huang–Rhys factor is a lower bound. The hole is taken from its band's edge, though by this method it first traps itself in this crystal, by 0.81 eV, which would lower the zero-phonon line by as much. In our tests in GaN, this method's emission peaks were 0.15 to 0.9 eV too low.", "No run was made at a positive charge, since the search stops where PBEsol shows no level of the defect's own for more holes, so such a state isn't ruled out. That near the conduction-band bottom, and at so high a charge, (−1/−2) may not lie in the gap at all, given the error of the correction for the cell's size. Not every starting structure settled in the search for a distortion that traps a hole at a charge of −2, so a lower state at a charge of −1 may have been missed.", "These further numbers aren't settled. At a charge of −1 the search for a trapped hole found one that is bound by 2.82 eV, but its level reached the gap's other edge, where this method can't follow it. The distortion that traps the hole costs 0.31 eV, so that its light would peak at 0.08 eV.", "The level (−1/−2) lies inside r²SCAN's own conduction band, and would leave the gap if it moved with that edge to HSE06's. By this method, the last electron at a charge of −2 is bound hardly more deeply, if at all, than one that traps itself in the perfect crystal, which gains 0.57 eV with its self-interaction avoided. So it may belong or pass to the host, and that charge may not be stable. Only the nearest neighbours are listed, so longer bonds may be left out. In such a compound of Mo, HSE06's gap may be too wide as well as too narrow, and the levels' depths err with it. The edges' error also passes into the formation energies of charged states, and of those with a shallow or localised carrier."]}, "run_times": {"this_property": ["Our DFT code, r²SCAN single point (23 atoms, 3×3×3 k-mesh): 10 s on 4 vCPUs (AMD EPYC).", "Our DFT code, HSE06 single point with band energies (23 atoms, 3×3×3 k-mesh, bands at 5 k-points): 2.1 min on 16 vCPUs (AMD EPYC).", "Our DFT code, r²SCAN single point with band energies (23 atoms, 75 k-points, bands at 4 k-points): 17 s on 4 vCPUs (AMD EPYC).", "Our DFT code, r²SCAN DFPT Γ-point phonons, permittivity and Born charges with their ground state (23 atoms, 75 k-points, further k-points of its own for the field's response): 71 s on 16 vCPUs (AMD EPYC).", "pydefect, finite-size charge corrections, 19 runs: 1 to 6 s each on 4 vCPUs (AMD EPYC), summing to 60 s.", "Its runs, timed or not, include those on the perfect crystal, and any on an element, but not those behind its hull of competing phases."]}}